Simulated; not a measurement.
{"formula": "Zr3Pd4Sb4", "space_group": "Pm", "property": "plasma frequency and Fermi velocity", "method": {"name": "r²SCAN", "program": "The DFT code and BoltzTraP2 26.3.1", "known_error": "In our tests on 28 metals, its plasma frequencies missed the measured ones by 13% in the median and were mostly too high, most of all in the magnets Fe and FeSn, at 1.7 and 2.6 times the measured."}, "notes": ["BoltzTraP2 interpolated the bands from 657 irreducible k-points. The sums over the Fermi surface are at 300 K, without spin–orbit coupling. The plasma frequency is Drude's, unscreened. All electrons are taken to have one mean free path λ, which isn't calculated. Correlations that make electrons heavier are left out."], "caution": "Some of these results are doubtful; see the notes after them.", "values": {"plasma_frequency_eV": 1.15, "rms_fermi_velocity_1e5_m_per_s": 2.39, "resistivity_times_mean_free_path_1e-16_ohm_m2": 98.4, "lowest_plasma_frequency_eV": 0.75, "highest_plasma_frequency_eV": 1.44, "resistivity_times_mean_free_path_along_best_axis_1e-16_ohm_m2": 68.2, "resistivity_times_mean_free_path_along_worst_axis_1e-16_ohm_m2": 179}, "structure": {"cell": {"a": 6.907, "b": 4.193, "c": 7.987, "beta": 90.66}, "sites": [["Zr", "1a", 0, 0, 0], ["Zr", "1a", 0.4883, 0, 0.1052], ["Zr", "1b", 0.5602, 0.5, 0.5006], ["Pd", "1a", 0.4128, 0, 0.7389], ["Pd", "1a", 0.8797, 0, 0.3647], ["Pd", "1b", 0.1815, 0.5, 0.2336], ["Pd", "1b", 0.6573, 0.5, 0.864], ["Sb", "1a", 0.2702, 0, 0.4256], ["Sb", "1a", 0.8088, 0, 0.6854], ["Sb", "1b", 0.2616, 0.5, 0.8998], ["Sb", "1b", 0.777, 0.5, 0.1824]], "relaxed_in": "r²SCAN", "starting_structure": "a calculated one from the Open Quantum Materials Database"}, "ground_state": {"method": "r²SCAN", "program": "dft", "energy_above_hull_meV_per_atom": 75, "magnetic_order": "none"}, "notes_on_the_results": {"notes": ["The plasma frequency is 1.44 eV along b, 1.14 at 12° from the normal to the ab plane and 0.75 at 12° from a, with a root mean square of 1.15. On their own k-mesh, these sums have 0.18 states per eV and atom at the Fermi level.", "The resistivity times λ is 68.2 × 10⁻¹⁶ Ω m² along b, 97.7 at 12° from the normal to the ab plane and 179 at 12° from a, with a harmonic mean of 98.4.", "In this method it has few carriers, whose number rests on a slight overlap of the bands, so these figures are only rough.", "The remaining notes are on the crystal's structure and ground state.", "The crystal lies 75 meV per atom above another structure of this formula, one from OQMD in space group I-42m."]}, "run_times": {"this_property": ["r²SCAN single point with band energies, 5 runs (11 atoms, 200 k-points): from 22 s (bands at 95 k-points) to 53 s (bands at 657 k-points) on 16 vCPUs (AMD EPYC), summing to 3.2 min.", "BoltzTraP2, band interpolation and Boltzmann transport, 3 runs (11 atoms, 4 bands): from 2 s (95 irreducible k-points) to 4 s (657 irreducible k-points) on 4 vCPUs (AMD EPYC), summing to 9 s.", "Together these used 52 vCPU-minutes."]}}